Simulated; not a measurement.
{"formula": "CaCo5Zn7", "space_group": "Imm2", "property": "Bader charges", "method": {"name": "r²SCAN, with Bader's analysis of the density", "program": "our DFT code", "known_error": "In our tests on over 100 crystals, our DFT code's and VASP's mean charges of an element differed by 0.01 e in the median, and by about 0.3 e at most, in perchlorates, where our DFT code's match a calculation with all the electrons."}, "notes": ["Sites are numbered by element in the order of the structure's list, and are given only where an element's atoms differ by 0.05 e or more.", "A Bader charge is not an oxidation state: in a salt it's usually smaller, and in an alloy it also counts how the atoms share the space.", "Our own script averages the atoms' charges, and gives any maximum of the density on a bond between two like atoms of a non-metal or metalloid to those atoms.", "Electrons between the atoms, as in an electride, count as an atom's unless the density has a maximum there.", "The remaining notes are on the crystal's structure and ground state.", "r²SCAN puts the magnetic metals Cr, Fe and Co too low in energy beside many of their compounds, so one that has been made can seem unstable, most of all where that element is among its competing phases.", "r²SCAN can give a metal moments that are too large, or that the real one lacks, and can choose the wrong order."], "structure": {"cell": {"a": 4.883, "b": 8.543, "c": 8.627}, "sites": [["Ca", "2a", 0, 0, 0], ["Co", "2b", 0, 0.5, 0.264], ["Co", "8e", 0.2478, 0.2455, 0.7599], ["Zn", "2a", 0, 0, 0.3376], ["Zn", "2a", 0, 0, 0.6677], ["Zn", "2b", 0, 0.5, 0.7363], ["Zn", "4d", 0, 0.282, 0.5067], ["Zn", "4d", 0, 0.3438, 0.0102]], "relaxed_in": "r²SCAN", "starting_structure": "a calculated one from the Alexandria database"}, "values": {"mean_charges_e": {"Ca": 1.36, "Co": -0.26, "Zn": -0.01}, "charges_of_unlike_sites_e": {"Co1": -0.17, "Co2": -0.28, "Zn1": 0.0, "Zn2": 0.05, "Zn3": -0.08, "Zn4": -0.06, "Zn5": 0.03}, "mean_basin_volumes_Å3": {"Ca": 12.5, "Co": 13.5, "Zn": 14.3}}, "ground_state": {"method": "r²SCAN", "program": "our DFT code", "energy_above_hull_meV_per_atom": 41, "magnetic_order": "ferromagnetic"}, "run_times": {"this_property": ["Our DFT code, r²SCAN single point with Bader charges (13 atoms, 640 k-points, spin-polarised): 85 s on 16 vCPUs (AMD EPYC)."]}}